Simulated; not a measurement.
{"formula": "Co2MnGe", "space_group": "Fm-3m", "property": "relaxed structure and ground state", "method": {"name": "r²SCAN0", "program": "dft", "in_general": "The crystal is relaxed with density functional theory in a plane-wave PAW code, using r²SCAN0, a hybrid of r²SCAN with a quarter of exact exchange, with spin. DFT starts from a learned potential's guess (PET-MAD or PET-OMat) where that lies near the starting structure, and from the starting structure too where the guess goes far. A few collinear magnetic orders are tried wherever a moment survives, and the relaxation keeps the starting symmetry unless such an order lowers it. All this is at 0 K, for perfectly ordered crystals, without zero-point energy, spin–orbit coupling, a Hubbard U or long-range dispersion forces. Here r²SCAN relaxes each crystal first and searches its magnetic orders. r²SCAN0 then relaxes it again on a coarser k-mesh, and its energy is corrected to the usual mesh by the change that r²SCAN shows between the two. In HSE06, where we tested it, that leaves an error of about 2 meV per atom in an insulator, and up to 20 in a metal. Where both functionals give a crystal no moments and a gap of over 0.15 eV, and r²SCAN shows that the coarser mesh displaces its structure, that is corrected in the same way.", "caveats": ["In a magnetic alloy or element, r²SCAN0 has several states of the d orbitals, and one of lower symmetry may lie below this one. In our tests in HSE06 one did in four of eight such metals, by 0.04 to 0.21 eV per atom. Opposed spins can themselves lower the symmetry and reach such a state, so the difference between the two orders may be off by as much.", "The hcp Co that was compared keeps the crystal's symmetry. In our tests in HSE06, a state of its d orbitals with lower symmetry lay up to 0.11 eV per atom below that, though still above fcc Co."]}, "notes": ["In a magnetic alloy or element, r²SCAN0 has several states of the d orbitals, and one of lower symmetry may lie below this one. In our tests in HSE06 one did in four of eight such metals, by 0.04 to 0.21 eV per atom. Opposed spins can themselves lower the symmetry and reach such a state, so the difference between the two orders may be off by as much.", "r²SCAN0 began from r²SCAN's result, and ran on a coarser k-mesh. Its energy is corrected to the usual mesh by the change that r²SCAN shows between the two, which in a metal leaves it uncertain by 5 to 20 meV per atom.", "The hcp Co that was compared keeps the crystal's symmetry. In our tests in HSE06, a state of its d orbitals with lower symmetry lay up to 0.11 eV per atom below that, though still above fcc Co."], "structure": {"cell": {"a": 5.913}, "sites": [["Co", "8c", 0.25, 0.25, 0.25], ["Mn", "4a", 0, 0, 0], ["Ge", "4b", 0.5, 0.5, 0.5]], "relaxed_in": "r²SCAN0", "starting_structure": "a calculated one from the Materials Project", "before_relaxation": {"space_group": "Fm-3m", "cell": {"a": 5.686}, "sites": [["Co", "8c", 0.25, 0.25, 0.25], ["Mn", "4a", 0, 0, 0], ["Ge", "4b", 0.5, 0.5, 0.5]]}}, "values": {"volume_Å3_per_atom": 12.92, "density_g_per_cm3": 7.89, "formation_energy_eV_per_atom": -0.187, "band_gap_eV": 0.0, "magnetic_order": "antiferromagnetic", "net_spin_moment_μB_per_formula_unit": 0.0, "largest_atomic_spin_moment_μB": 4.01}, "notes_on_the_results": {"notes": ["Relaxed Co₂MnGe: space group Fm-3m, 4 atoms in the primitive cell, 12.92 Å³ per atom, 7.89 g/cm³", "Neighbours: Co has 4 Mn at 2.56 Å, 4 Ge at 2.56 Å and 6 Co at 2.96 Å. Mn has 8 Co at 2.56 Å and 6 Ge at 2.96 Å. Ge has 8 Co at 2.56 Å and 6 Mn at 2.96 Å.", "Formation energy: −0.187 eV per atom, from hcp Co (space group P6_3/mmc, antiferromagnetic in the lowest state that our search found in r²SCAN0, unlike the real metal), antiferromagnetic δ-Mn (space group Im-3m, not its usual form) and Ge (space group Fd-3m).", "Magnetism: antiferromagnetic, with no net moment. Spins are opposed in 1/4 of the Co–Mn pairs at 2.56 Å and in half of the Co–Co pairs at 2.96 Å. The moments within atomic spheres, whose radii are about 0.4 of each atom's shortest bond and so grow with it, are Co ±1.81, Mn ±4.00 μB. r²SCAN searched the magnetic orders from eight collinear starts, and its best with opposed spins was then relaxed in r²SCAN0, as were parallel spins. In r²SCAN0 it lies 144 meV per Co or Mn atom below them, give or take 27 on these k-meshes. In r²SCAN itself, the best order with opposed spins lies 150 meV per Co or Mn atom above parallel spins.", "This order strains the crystal by up to 0.9%, which is averaged out in the structure above.", "r²SCAN had relaxed the crystal to 11.49 Å³ per atom.", "Band gap (r²SCAN0): none, so it is a metal."]}, "run_times": {"this_calculation": ["r²SCAN single point, 13 runs (spin-polarised): from 5 s (4 atoms, 6×6×6 k-mesh) to 42 s (8 atoms, 432 k-points, light settings) on 4 vCPUs (Intel Xeon), summing to 4.8 min.", "r²SCAN relaxation, 4 runs (spin-polarised): from 7 s (4 atoms, 9×9×9 k-mesh, 5 steps) to 23 s (8 atoms, 500 k-points, 5 steps) on 4 vCPUs, summing to 64 s.", "r²SCAN relaxation (4 atoms, 17×17×17 k-mesh, spin-polarised, 4 steps): 8 s on 16 vCPUs (AMD EPYC).", "r²SCAN single point, 3 runs (spin-polarised, light settings): from 29 s (4 atoms, 9×9×9 k-mesh) to 5.5 min (8 atoms, 432 k-points) on 4 vCPUs (Intel Xeon), summing to 7.0 min.", "r²SCAN0 single point, 6 runs (spin-polarised): from 89 s (4 atoms, 8×8×8 k-mesh) to 9.3 min (8 atoms, 256 k-points) on 16 vCPUs, summing to 23 min.", "r²SCAN0 relaxation, 2 runs (spin-polarised): 5.3 min (4 atoms, 8×8×8 k-mesh, 5 steps) and 17 min (8 atoms, 256 k-points, 7 steps) on 16 vCPUs (AMD EPYC).", "Together these used 13 vCPU-hours."]}}